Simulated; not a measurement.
{"formula": "SrAl2B28", "space_group": "P1", "property": "relaxed structure and formation energy", "method": {"name": "r²SCAN", "program": "dft", "known_error": "On alloys and other crystals with few anions or none in our tests, it missed measured formation enthalpies by 0.05 eV per atom and volumes by 1.5% on average. Its competing phases and elements may have used any of our builds. Put on one zero, their energies agreed within 0.13 meV per atom in nine of ten, but about one magnetic run in fifty ended in another state."}, "notes": ["A learned potential took the relaxation's first steps, and DFT finished it. No distortion of lower symmetry was looked for, except any that an order of spins or orbitals brings, so the crystal may be unstable against one.", "The hull is built from a list of measured and predicted phases of these elements, in the same method. Most of those were relaxed by a learned potential and then loosely by DFT, which in a few left the potential's cell as it was.", "A label such as Sr1 counts that element's sites, in the structure's order.", "The formation energy is relative to fcc Sr (ferromagnetic in r²SCAN, unlike the real metal; the moments lower that metal by about 8 meV per Sr atom), fcc Al and α-rhombohedral B.", "Our list of phases has no other structure of this formula, so none was compared."], "caution": "Some of these results are doubtful; see the notes after them.", "values": {"formation_energy_eV_per_atom": -0.141, "energy_above_hull_meV_per_atom": 4, "cohesive_energy_eV_per_atom": 6.02, "band_gap_eV": 1.0, "density_g_per_cm3": 2.93, "volume_Å3_per_atom": 8.12, "magnetic_order": "none", "dimensions_of_bonding": 3, "is_polar": true, "nearest_neighbours_Å": {"B–B": 1.73, "Al–B": 2.03, "Sr–B": 2.53}, "neighbours": {"Sr1": "18 B at 2.58 to 3.09 Å [2 more B at 3.29 to 3.30 Å]", "Sr2": "16 B at 2.53 to 2.91 Å [2 more B at 3.12 Å]", "Al1 and Al2": "12 B at 2.06 to 2.58 Å [2 more B at 2.70 to 2.78 Å]", "Al3": "14 B at 2.03 to 2.63 Å [2 more B at 3.14 to 3.16 Å]", "Al4": "10 B (8 at 2.16 to 2.38 and 2 at 2.79 to 2.84 Å) [2 more B at 3.09 to 3.14 Å]", "B1, B11 and B21": "6 B at 1.75 to 1.88 Å and 1 Al at 2.49 to 2.79 Å", "B2, B6, B7, B13, B25, B34, B37, B45, B48 and B52": "6 B at 1.75 to 1.86 Å and 1 Al at 2.16 to 2.42 Å", "B3, B5, B9, B10, B16, B17, B28, B42, B43, B54 and B56": "6 B at 1.73 to 1.89 Å and 1 Sr at 2.68 to 2.79 Å", "B4, B19, B41 and B55": "6 B at 1.75 to 1.89 Å and 2 Sr at 2.76 to 2.91 Å", "B8, B26, B31, B32, B50 and B53": "6 B at 1.76 to 1.84 Å, 1 Al at 2.35 to 2.63 Å and 1 Sr at 2.78 to 2.90 Å", "B12, B22, B36 and B46": "6 B at 1.76 to 1.85 Å and 2 Al at 2.32 to 2.59 Å", "B14 and B27": "4 B (3 at 1.75 to 1.83 and 1 at 2.10 Å) and 2 Al at 2.06 to 2.10 Å", "B15, B35 and B51": "6 B at 1.73 to 1.88 Å", "B18 and B29": "3 B at 1.73 to 1.79 Å, 1 Al at 2.03 Å and 1 Sr at 2.53 Å", "B20": "6 B at 1.80 to 1.84 Å and 1 Sr at 2.77 Å", "B23, B24 and B47": "6 B at 1.75 to 1.83 Å and 1 Al at 2.20 to 2.40 Å", "B30 and B40": "3 B at 1.76 to 1.79 Å, 2 Al at 2.10 to 2.14 Å and 1 Sr at 2.58 to 2.59 Å", "B33 and B44": "4 B at 1.73 to 2.04 Å and 2 Al at 2.13 to 2.19 Å", "B38, B39 and B49": "6 B at 1.79 to 1.85 Å, 1 Al at 2.34 to 2.59 Å and 1 Sr at 2.83 to 3.09 Å"}, "shortest_distances_of_other_pairs_Å": {"Al–Al": 3.11, "Sr–Sr": 3.49, "Sr–Al": 3.55}, "lowest_mixture_of_other_formulas": [{"formula": "Al3B28", "space_group": "P1", "share_of_atoms": 0.667, "formation_energy_eV_per_atom": -0.039, "structure_is_by_analogy": true}, {"formula": "SrB6", "space_group": "Pm-3m", "share_of_atoms": 0.226, "formation_energy_eV_per_atom": -0.527, "structure_is_from": "the Materials Project"}, {"formula": "B", "share_of_atoms": 0.107}], "energy_above_that_mixture_meV_per_atom": 4}, "structure": {"cell": {"a": 7.274, "b": 7.278, "c": 10.983, "alpha": 103.58, "beta": 100.69, "gamma": 111.15}, "sites": [["Sr", "1a", 0.0007, 0.0016, 0.0015], ["Sr", "1a", 0.2049, 0.4662, 0.2649], ["Al", "1a", 0.5605, 0.1774, 0.6153], ["Al", "1a", 0.5871, 0.4731, 0.8855], ["Al", "1a", 0.6277, 0.7744, 0.1527], ["Al", "1a", 0.9362, 0.5206, 0.5802], ["B", "1a", 0.004, 0.864, 0.494], ["B", "1a", 0.2003, 0.5985, 0.7734], ["B", "1a", 0.2033, 0.251, 0.4364], ["B", "1a", 0.2047, 0.0905, 0.2745], ["B", "1a", 0.2051, 0.7575, 0.9335], ["B", "1a", 0.2202, 0.3606, 0.7958], ["B", "1a", 0.2214, 0.1106, 0.5482], ["B", "1a", 0.2253, 0.6162, 0.0488], ["B", "1a", 0.2329, 0.371, 0.9647], ["B", "1a", 0.2326, 0.8653, 0.2986], ["B", "1a", 0.2415, 0.8696, 0.465], ["B", "1a", 0.3505, 0.6074, 0.9261], ["B", "1a", 0.3588, 0.11, 0.4241], ["B", "1a", 0.3709, 0.2804, 0.7076], ["B", "1a", 0.373, 0.6788, 0.6789], ["B", "1a", 0.3774, 0.5194, 0.525], ["B", "1a", 0.3812, 0.0209, 0.0238], ["B", "1a", 0.3825, 0.7921, 0.2101], ["B", "1a", 0.3839, 0.1812, 0.1856], ["B", "1a", 0.4043, 0.2853, 0.0506], ["B", "1a", 0.409, 0.7864, 0.5484], ["B", "1a", 0.515, 0.5195, 0.6769], ["B", "1a", 0.5178, 0.0226, 0.1791], ["B", "1a", 0.5616, 0.1891, 0.9662], ["B", "1a", 0.5643, 0.9407, 0.719], ["B", "1a", 0.5681, 0.4436, 0.2204], ["B", "1a", 0.5715, 0.18, 0.807], ["B", "1a", 0.5725, 0.697, 0.4687], ["B", "1a", 0.5858, 0.6902, 0.3126], ["B", "1a", 0.6112, 0.7773, 0.9566], ["B", "1a", 0.6274, 0.7715, 0.7975], ["B", "1a", 0.6297, 0.0234, 0.0473], ["B", "1a", 0.634, 0.286, 0.4588], ["B", "1a", 0.6309, 0.5262, 0.5488], ["B", "1a", 0.6367, 0.2741, 0.2999], ["B", "1a", 0.6789, 0.441, 0.0904], ["B", "1a", 0.6896, 0.9474, 0.5892], ["B", "1a", 0.7935, 0.1777, 0.2169], ["B", "1a", 0.7946, 0.6863, 0.7193], ["B", "1a", 0.8219, 0.6728, 0.0613], ["B", "1a", 0.8163, 0.2829, 0.0811], ["B", "1a", 0.8185, 0.4437, 0.2433], ["B", "1a", 0.8217, 0.9487, 0.7427], ["B", "1a", 0.8276, 0.1883, 0.5559], ["B", "1a", 0.8253, 0.7878, 0.5862], ["B", "1a", 0.8412, 0.3585, 0.8388], ["B", "1a", 0.848, 0.8559, 0.345], ["B", "1a", 0.9657, 0.6011, 0.8037], ["B", "1a", 0.9645, 0.0922, 0.3029], ["B", "1a", 0.9746, 0.6011, 0.9693], ["B", "1a", 0.9752, 0.1016, 0.4708], ["B", "1a", 0.9753, 0.3525, 0.7203], ["B", "1a", 0.9804, 0.8501, 0.2223], ["B", "1a", 0.9944, 0.213, 0.8314], ["B", "1a", 0.9938, 0.3737, 0.9907], ["B", "1a", 0.9991, 0.7096, 0.3344]], "relaxed_in": "r²SCAN", "before_relaxation": {"source": "a guess, made by putting other elements into another crystal's structure, and relaxing or resizing it with learned potentials", "space_group": "P1", "cell": {"a": 7.272, "b": 7.296, "c": 10.965, "alpha": 103.71, "beta": 100.54, "gamma": 110.93}, "sites": [["Sr", "1a", 0, 0, 0], ["Sr", "1a", 0.2059, 0.4694, 0.2668], ["Al", "1a", 0.5488, 0.1586, 0.6096], ["Al", "1a", 0.573, 0.4633, 0.8886], ["Al", "1a", 0.6412, 0.7975, 0.1604], ["Al", "1a", 0.9346, 0.5149, 0.5806], ["B", "1a", 0.0018, 0.8658, 0.4937], ["B", "1a", 0.2002, 0.5972, 0.7726], ["B", "1a", 0.2036, 0.2514, 0.4369], ["B", "1a", 0.206, 0.0901, 0.2741], ["B", "1a", 0.2055, 0.7571, 0.9345], ["B", "1a", 0.2203, 0.3618, 0.7962], ["B", "1a", 0.2206, 0.1085, 0.5464], ["B", "1a", 0.2243, 0.6152, 0.0488], ["B", "1a", 0.2304, 0.3706, 0.9661], ["B", "1a", 0.2306, 0.8636, 0.2972], ["B", "1a", 0.237, 0.8643, 0.4623], ["B", "1a", 0.3485, 0.6056, 0.9258], ["B", "1a", 0.3548, 0.107, 0.4233], ["B", "1a", 0.3711, 0.2798, 0.7057], ["B", "1a", 0.3746, 0.6795, 0.6799], ["B", "1a", 0.3794, 0.5176, 0.525], ["B", "1a", 0.3817, 0.0203, 0.0226], ["B", "1a", 0.3835, 0.7931, 0.2095], ["B", "1a", 0.3845, 0.1817, 0.1867], ["B", "1a", 0.4023, 0.2844, 0.0521], ["B", "1a", 0.406, 0.7806, 0.5465], ["B", "1a", 0.515, 0.5202, 0.6779], ["B", "1a", 0.5191, 0.0256, 0.1793], ["B", "1a", 0.5623, 0.1895, 0.9667], ["B", "1a", 0.5631, 0.9378, 0.7173], ["B", "1a", 0.5673, 0.4424, 0.2202], ["B", "1a", 0.5734, 0.1794, 0.8062], ["B", "1a", 0.5727, 0.6952, 0.4684], ["B", "1a", 0.587, 0.6908, 0.312], ["B", "1a", 0.6103, 0.7729, 0.9583], ["B", "1a", 0.6287, 0.7722, 0.7982], ["B", "1a", 0.6304, 0.0237, 0.0466], ["B", "1a", 0.6333, 0.2819, 0.4602], ["B", "1a", 0.6332, 0.5277, 0.5502], ["B", "1a", 0.6363, 0.2742, 0.3004], ["B", "1a", 0.6767, 0.4392, 0.09], ["B", "1a", 0.6875, 0.9427, 0.5898], ["B", "1a", 0.7962, 0.1817, 0.2162], ["B", "1a", 0.7962, 0.6874, 0.7197], ["B", "1a", 0.8147, 0.6711, 0.0598], ["B", "1a", 0.8169, 0.2836, 0.0808], ["B", "1a", 0.8174, 0.4454, 0.2435], ["B", "1a", 0.822, 0.949, 0.743], ["B", "1a", 0.8229, 0.1857, 0.5553], ["B", "1a", 0.8258, 0.7874, 0.5848], ["B", "1a", 0.8413, 0.3598, 0.84], ["B", "1a", 0.8503, 0.8585, 0.3456], ["B", "1a", 0.9659, 0.6021, 0.8046], ["B", "1a", 0.9685, 0.0954, 0.3025], ["B", "1a", 0.9737, 0.6016, 0.9699], ["B", "1a", 0.9751, 0.1017, 0.4711], ["B", "1a", 0.976, 0.3537, 0.7216], ["B", "1a", 0.98, 0.8508, 0.2214], ["B", "1a", 0.9942, 0.213, 0.8304], ["B", "1a", 0.9945, 0.3755, 0.9921], ["B", "1a", 0.9973, 0.7095, 0.3327]]}}, "notes_on_the_results": {"notes": ["The relaxed crystal is itself among the listed phases, one built by analogy with a form of MgAl₂B₂₈.", "No moments survive from a start with parallel spins.", "Whether the band gap is direct is left open, since the calculated cell is nearly 2 copies of a smaller one, whose bands it folds together.", "At its size, the gap in r²SCAN is typically 20 to 40% too narrow, by our tests, and can be under half the real one."]}, "run_times": {"relaxation_and_ground_state": ["The learned potential PET-MAD, first guess at the structure, which DFT may not use (62 atoms): 16 s on 4 vCPUs (AMD EPYC).", "r²SCAN single point, 2 runs (62 atoms): 23 s (24 k-points, spin-polarised) and 72 s (100 k-points) on 16 vCPUs (Intel Xeon).", "r²SCAN relaxation (62 atoms, 48 k-points, 8 steps): 71 s on 16 vCPUs (Intel Xeon).", "r²SCAN single point with band energies, 2 runs (62 atoms, 24 k-points): 34 s (bands at 16 k-points) and 46 s (bands at 70 k-points) on 16 vCPUs (Intel Xeon).", "Together these used 67 vCPU-minutes."]}}